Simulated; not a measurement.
{"formula": "C7H14F3O3STe2", "space_group": "P-1", "property": "relaxed structure and formation energy", "method": {"name": "r²SCAN+rVV10", "program": "dft", "known_error": "On molecular and organic crystals with hydrogen in our tests, none with a Hubbard U, it put 14 formation energies 0.1 eV per atom below their measured enthalpies, and made volumes 5% too small, on average. Its competing phases and elements may have used any of our builds. Put on one zero, their energies agreed within 0.13 meV per atom in nine of ten, but about one magnetic run in fifty ended in another state."}, "notes": ["The values with spin–orbit coupling rest on a further run, with no atom moved. All the others leave it out.", "The hull is built from a list of measured and predicted phases of these elements, in the same method. Most of those were relaxed by a learned potential and then loosely by DFT, which in a few left the potential's cell as it was.", "The formation energy leaves out zero-point energy, which matters with so much hydrogen.", "The cohesive energy is relative to free atoms, and not to free molecules.", "An organic compound can lie far above the hull and still keep, since its bonds change only over high barriers.", "The groups are judged by their atoms' distances, and leave out bonds to metals.", "A label such as C1 counts that element's sites, in the structure's order.", "Our list of phases has no other structure of this formula, so none was compared.", "Without spin–orbit coupling, a narrow gap in r²SCAN+rVV10 of a compound of Sb, Te, Hg or Tl can be too wide as well as too narrow."], "structure": {"cell": {"a": 7.663, "b": 8.257, "c": 11.318, "alpha": 81.22, "beta": 88.55, "gamma": 65.46}, "sites": [["C", "2i", 0.0351, 0.3048, 0.3686], ["C", "2i", 0.1763, 0.0929, 0.6705], ["C", "2i", 0.2317, 0.002, 0.8001], ["C", "2i", 0.3499, 0.6325, 0.2581], ["C", "2i", 0.3825, 0.7862, 0.2971], ["C", "2i", 0.4208, 0.7551, 0.4322], ["C", "2i", 0.4372, 0.8607, 0.8077], ["H", "2i", 0.0231, 0.1797, 0.6595], ["H", "2i", 0.136, 0.9379, 0.8316], ["H", "2i", 0.2085, -0.0073, 0.6111], ["H", "2i", 0.2145, 0.1027, 0.8572], ["H", "2i", 0.253, 0.1766, 0.6412], ["H", "2i", 0.2592, 0.9146, 0.2696], ["H", "2i", 0.2338, 0.6086, 0.3038], ["H", "2i", 0.2988, 0.7465, 0.4803], ["H", "2i", 0.4448, 0.8661, 0.4589], ["H", "2i", 0.4517, 0.7515, 0.7596], ["H", "2i", 0.5061, 0.7958, 0.2512], ["H", "2i", 0.4611, 0.0842, 0.2263], ["H", "2i", 0.4807, 0.5084, 0.2696], ["H", "2i", 0.4522, 0.3695, 0.5393], ["O", "2i", 0.0178, 0.4426, 0.8121], ["O", "2i", 0.1134, 0.2439, 0.1506], ["O", "2i", 0.2239, 0.6042, 0.8018], ["Te", "2i", 0.2522, 0.6874, 0.0722], ["Te", "2i", 0.4403, 0.2652, 0.0139], ["S", "2i", 0.0303, 0.6155, 0.7921], ["F", "2i", 0.0338, 0.1426, 0.4013], ["F", "2i", 0.0887, 0.5809, 0.5651], ["F", "2i", 0.2116, 0.2908, 0.3931]], "relaxed_in": "r²SCAN+rVV10", "before_relaxation": {"source": "a measured one from the Crystallography Open Database", "space_group": "P-1", "cell": {"a": 7.817, "b": 8.493, "c": 11.623, "alpha": 81.37, "beta": 89.47, "gamma": 64.8}, "sites": [["C", "2i", 0.0325, 0.3204, 0.3594], ["C", "2i", 0.1775, 0.0959, 0.6752], ["C", "2i", 0.239, 0.0099, 0.8012], ["C", "2i", 0.3583, 0.6352, 0.2478], ["C", "2i", 0.3637, 0.7936, 0.2895], ["C", "2i", 0.4073, 0.759, 0.4203], ["C", "2i", 0.4266, 0.849, 0.8068], ["H", "2i", 0.061, 0.205, 0.674], ["H", "2i", 0.139, 0.977, 0.841], ["H", "2i", 0.169, 0.025, 0.633], ["H", "2i", 0.244, 0.085, 0.839], ["H", "2i", 0.252, 0.137, 0.637], ["H", "2i", 0.253, 0.895, 0.267], ["H", "2i", 0.272, 0.612, 0.288], ["H", "2i", 0.318, 0.721, 0.458], ["H", "2i", 0.41, 0.862, 0.446], ["H", "2i", 0.412, 0.771, 0.779], ["H", "2i", 0.436, 0.83, 0.248], ["H", "2i", 0.47, 0.132, 0.224], ["H", "2i", 0.471, 0.554, 0.253], ["H", "2i", 0.473, 0.346, 0.56], ["O", "2i", 0.0056, 0.4486, 0.82], ["O", "2i", 0.126, 0.2442, 0.1558], ["O", "2i", 0.2074, 0.6008, 0.8129], ["Te", "2i", 0.258, 0.6848, 0.0673], ["Te", "2i", 0.4448, 0.2728, 0.0192], ["S", "2i", 0.0188, 0.6139, 0.7972], ["F", "2i", 0.029, 0.1665, 0.3958], ["F", "2i", 0.0926, 0.5624, 0.5826], ["F", "2i", 0.2029, 0.3063, 0.3899]]}}, "values": {"formation_energy_eV_per_atom": -0.517, "energy_above_hull_meV_per_atom": 218, "cohesive_energy_eV_per_atom": 4.05, "band_gap_eV": 1.05, "gap_is_direct": true, "least_direct_gap_eV": 1.05, "density_g_per_cm3": 2.53, "volume_Å3_per_atom": 10.72, "magnetic_order": "none", "formation_energy_with_spin_orbit_eV_per_atom": -0.517, "band_gap_with_spin_orbit_eV": 1.09, "least_direct_gap_with_spin_orbit_eV": 1.09, "covalent_groups_of_non_metals_per_formula_unit": {"CF3O3S": 1, "C6H14Te2": 1}, "dimensions_of_bonding": 0, "is_polar": false, "nearest_neighbours_Å": {"C–H": 1.09, "C–F": 1.34, "O–S": 1.45, "C–Te": 2.16}, "neighbours": {"C1": "3 F at 1.34 Å and 1 S at 1.84 Å", "C2 and C6": "3 H at 1.09 Å and 1 C at 1.52 to 1.53 Å", "C3 and C5": "2 H at 1.09 Å (107° apart) and 2 C at 1.52 to 1.53 Å (C–C–C 109 to 111°)", "C4 and C7": "2 H at 1.09 Å (109 to 110° apart), 1 C at 1.52 Å and 1 Te at 2.16 to 2.17 Å (C–C–Te 113 to 116°)", "H1, H2, H3, H4, H5, H6, H7, H8, H9, H10, H11, H12, H13 and H14": "1 C at 1.09 Å", "O1, O2 and O3": "1 S at 1.45 Å", "Te1 and Te2": "1 C at 2.16 to 2.17 Å and 1 Te at 2.68 Å (C–Te–Te 95 to 96°)", "S": "3 O at 1.45 Å and 1 C at 1.84 Å", "F1, F2 and F3": "1 C at 1.34 Å"}, "lowest_mixture_of_other_formulas": [{"formula": "(H3O)F", "space_group": "Pnma", "share_of_atoms": 0.5, "formation_energy_eV_per_atom": -1.363, "structure_is_from": "the Materials Project"}, {"formula": "CH4", "space_group": "I-43m", "share_of_atoms": 0.208, "formation_energy_eV_per_atom": -0.258, "structure_is_from": "the Materials Project"}, {"formula": "C", "share_of_atoms": 0.192}, {"formula": "Te", "share_of_atoms": 0.067}, {"formula": "S", "share_of_atoms": 0.033}], "energy_above_that_mixture_meV_per_atom": 218}, "measured": ["The calculation began from the structure of COD 7004055 (Mueller et al., Dalton Transactions, 2008, doi:10.1039/b802259n)."], "notes_on_the_results": {"notes": ["DFT reaches this structure both by itself and after a learned potential has taken the relaxation's first steps. No distortion of lower symmetry was looked for, except any that an order of spins or orbitals brings, so the crystal may be unstable against one.", "Its volume ends 7% smaller than in the measured structure from which it began. The calculation leaves out thermal and zero-point expansion.", "The strongest bonds, judged by their lengths, form separate C₆H₁₄Te₂ and CF₃SO₃ groups, and the shortest contact between those is H–H at 2.07 Å. That joins two of one kind of part, and not parts of different kinds. Between atoms other than H it is F–F at 2.83 Å.", "The formation energy is relative to graphite, H₂ molecules, O₂ molecules, trigonal Te, orthorhombic S₈ and F₂ molecules.", "No moments survive from a start with parallel spins. The first, coarse run had moments, which died in the relaxation.", "The band gap is direct, at Γ."]}, "run_times": {"relaxation_and_ground_state": ["The learned potential PET-MAD, first guess at the structure, which DFT may not use (60 atoms): 31 s on 4 vCPUs (Intel Xeon).", "r²SCAN+rVV10 single point, 3 runs (60 atoms): from 8 s (12 k-points) to 33 s (18 k-points, spin-polarised) on 16 vCPUs (Intel Xeon), summing to 66 s.", "r²SCAN+rVV10 relaxation, 5 runs (60 atoms): from 21 s (12 k-points, 5 steps) to 8.0 min (75 k-points, spin-polarised, 14 steps) on 16 vCPUs, summing to 12 min.", "r²SCAN+rVV10 single point with band energies, 2 runs (60 atoms, 18 k-points): 16 s (bands at 7 k-points) and 47 s (bands at 94 k-points) on 16 vCPUs (Intel Xeon).", "r²SCAN+rVV10+SOC single point with band energies (60 atoms, 12 k-points, bands at 10 k-points): 49 s on 16 vCPUs (Intel Xeon).", "Together these used 4.1 vCPU-hours."]}}